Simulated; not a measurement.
{"formula": "Ca2Au3Al4Sn", "space_group": "P-4m2", "property": "plasma frequency and Fermi velocity", "method": {"name": "r²SCAN", "program": "The DFT code and BoltzTraP2 26.3.1", "known_error": "In our tests on 28 metals, its plasma frequencies missed the measured ones by 13% in the median and were mostly too high, most of all in the magnets Fe and FeSn, at 1.7 and 2.6 times the measured."}, "notes": ["BoltzTraP2 interpolated the bands from 1632 irreducible k-points. The sums over the Fermi surface are at 300 K, without spin–orbit coupling. The plasma frequency is Drude's, unscreened. All electrons are taken to have one mean free path λ, which isn't calculated. Correlations that make electrons heavier are left out."], "structure": {"cell": {"a": 4.359, "c": 10.977}, "sites": [["Ca", "2g", 0, 0.5, 0.2582], ["Au", "1a", 0, 0, 0], ["Au", "2g", 0, 0.5, 0.6269], ["Al", "1c", 0.5, 0.5, 0.5], ["Al", "1d", 0, 0, 0.5], ["Al", "2g", 0, 0.5, 0.8516], ["Sn", "1b", 0.5, 0.5, 0]], "relaxed_in": "r²SCAN", "starting_structure": "a calculated one from the Alexandria database"}, "values": {"plasma_frequency_eV": 5.32, "rms_fermi_velocity_1e5_m_per_s": 7.81, "resistivity_times_mean_free_path_1e-16_ohm_m2": 13.9, "lowest_plasma_frequency_eV": 4.16, "highest_plasma_frequency_eV": 5.81, "resistivity_times_mean_free_path_along_best_axis_1e-16_ohm_m2": 11.7, "resistivity_times_mean_free_path_along_worst_axis_1e-16_ohm_m2": 22.2}, "ground_state": {"method": "r²SCAN", "program": "dft", "energy_above_hull_meV_per_atom": 58, "magnetic_order": "none"}, "notes_on_the_results": {"notes": ["The plasma frequency is 5.81 eV in the ab plane and 4.16 along c, with a root mean square of 5.32. On their own k-mesh, these sums have 0.37 states per eV and atom at the Fermi level.", "The resistivity times λ is 11.7 × 10⁻¹⁶ Ω m² in the ab plane and 22.2 along c, with a harmonic mean of 13.9."]}, "run_times": {"this_property": ["r²SCAN single point with band energies (10 atoms, 256 k-points, bands at 50 k-points): 26 s on 4 vCPUs (AMD EPYC).", "r²SCAN single point with band energies, 9 runs (10 atoms, 256 k-points): from 11 s (bands at 252 k-points) to 33 s (bands at 816 k-points) on 16 vCPUs (AMD EPYC), summing to 3.1 min.", "BoltzTraP2, band interpolation and Boltzmann transport, 5 runs (10 atoms, 6 bands): from 7 s (50 irreducible k-points) to 23 s (1,632 irreducible k-points) on 4 vCPUs (AMD EPYC), summing to 58 s.", "Together these used 55 vCPU-minutes."]}}